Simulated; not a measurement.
{"formula": "K2SnSi3O9", "space_group": "R3", "property": "band gap under pressure", "method": {"name": "r²SCAN, from cells of slightly less and more volume with the shape and atoms relaxed, at 0 K", "program": "dft", "known_error": "In our tests of r²SCAN on nine mostly stiff crystals without moments, the gap's dE/d ln V was on average 1.0 eV from the measured one and its dE/dP 7 meV per GPa, though a soft crystal's error per GPa can be many times that."}, "notes": ["The slopes leave out spin–orbit coupling, which can change them.", "The remaining notes are on the crystal's structure and ground state.", "The gap in r²SCAN is typically 20 to 30% too narrow, by our tests."], "structure": {"cell": {"a": 10.186, "c": 14.773}, "sites": [["K", "3a", 0, 0, 0], ["K", "9b", 0.0055, 0.7777, 0.4995], ["Sn", "3a", 0, 0, 0.2722], ["Sn", "3a", 0, 0, 0.7532], ["Si", "9b", 0.0675, 0.3431, 0.3277], ["Si", "9b", 0.1244, 0.3487, 0.8267], ["O", "9b", 0.0257, 0.3462, 0.2206], ["O", "9b", 0.0385, 0.1775, 0.355], ["O", "9b", 0.0721, 0.8855, 0.8359], ["O", "9b", 0.0919, 0.3796, 0.7219], ["O", "9b", 0.1821, 0.1365, 0.1904], ["O", "9b", 0.1904, 0.097, 0.6736]], "relaxed_in": "r²SCAN", "starting_structure": "a calculated one from the Open Quantum Materials Database"}, "values": {"gap_slope_with_pressure_meV_per_GPa": 79.5, "gap_slope_with_log_volume_eV": -3.91, "least_direct_gap_slope_with_log_volume_eV": -3.68, "hydrostatic_bulk_modulus_GPa": 49.2}, "ground_state": {"method": "r²SCAN", "program": "dft", "energy_above_hull_meV_per_atom": 0, "band_gap_eV": 4.86, "band_gap_with_spin_orbit_eV": 4.87, "magnetic_order": "none"}, "notes_on_the_results": {"notes": ["With 2% less and more volume (steps of 0.02 in ln V), and the shape and atoms relaxed, the pressure changes by +1.02 and −0.94 GPa, which is a bulk modulus of 49.2 GPa. Each 1% of volume changes a by 0.30% and c by 0.41%.", "The r²SCAN gap changes by +79 meV when squeezed and by −77 meV when stretched, so dE/d ln V is −3.91 eV and dE/dP is 79.5 meV per GPa.", "The least direct gap changes by +73 meV when squeezed and by −75 meV when stretched, so its dE/d ln V is −3.68 eV and its dE/dP is 74.8 meV per GPa."]}, "run_times": {"this_property": ["r²SCAN relaxation in a fixed cell, 5 runs (30 atoms, 108 k-points): from 30 s (4 steps) to 46 s (5 steps) on 16 vCPUs (AMD EPYC), summing to 3.3 min.", "r²SCAN single point with band energies, 3 runs (30 atoms, 3×3×3 k-mesh, bands at 31 k-points): 17 to 21 s each on 16 vCPUs (AMD EPYC), summing to 57 s.", "Together these used 67 vCPU-minutes."]}}